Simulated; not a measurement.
{"formula": "RbCN3O6", "space_group": "P2_1/c", "property": "orbital make-up of the electronic states", "method": {"name": "r²SCAN, with Löwdin's projections of the states", "program": "our DFT code", "known_error": "In our tests on 61 crystals, our DFT code and VASP agreed within 0.05 eV on a centre and 1 point on a share nine times in ten, but another choice of orbitals often changes a share by 10 to 60% of itself, and typically moves a centre by 0.1 eV, or by 0.3 for an early metal's d and 0.7 for a metal's p."}, "notes": ["Our DFT code projects the states on free atoms' orbitals, made orthogonal by Löwdin's method, and our own script averages over energy, so counts and shares are approximate.", "A shell's centre is the mean energy of the middle 80% of its filled states, over all its element's atoms, and its marks are the means around their 10% and 90% points. Its count includes its share of the bonds, so a formally empty shell has one too.", "What a shell has below the lowest energy that is counted, as in the 2s bands of N, O and F, is left out, so its count can be short.", "Energies are from the valence-band top, and states are counted down to −12 eV, or −17 for Rb 4p. A shell may have gaps between its marks, so its centre is a mean and needn't be a level. Weight in a distant band can pull a mark far out, and the centre too.", "The shares of the highest filled and the lowest empty state are means over any states that are degenerate with them. Those within 0.3 eV can differ, since a flatter band nearby can outweigh that state.", "The rest of the states lies in shells that aren't named, such as most elements' outer s, or in no orbital, as between the atoms. Most metals' empty p shells aren't projected on, so their neighbours' counts and shares take in part of that weight.", "These states are calculated without spin–orbit coupling, which would split Rb 4p.", "The remaining notes are on the crystal's structure and ground state.", "The gap in r²SCAN is typically 20 to 30% too narrow, by our tests."], "structure": {"cell": {"a": 7.825, "b": 8.24, "c": 11.076, "beta": 124.46}, "sites": [["Rb", "4e", 0.1175, 0.113, 0.3751], ["C", "4e", 0.4036, 0.6138, 0.6216], ["N", "4e", 0.2735, 0.5312, 0.6533], ["N", "4e", 0.3207, 0.7322, 0.5127], ["N", "4e", 0.3909, 0.0612, 0.8062], ["O", "4e", 0.1295, 0.7493, 0.9357], ["O", "4e", 0.1377, 0.6075, 0.6526], ["O", "4e", 0.2951, 0.0802, 0.8636], ["O", "4e", 0.3103, -0.0035, 0.6845], ["O", "4e", 0.3039, 0.1148, 0.1805], ["O", "4e", 0.4371, 0.6846, 0.9958]], "relaxed_in": "r²SCAN", "starting_structure": "a calculated one from the Materials Cloud three-dimensional crystals database, as copied in the data set Massive Atomic Diversity"}, "values": {"filled_shells": {"Rb 4p": {"electrons_per_atom": 6.0, "centre_eV": -8.47, "lower_mark_eV": -9.0, "upper_mark_eV": -7.7}, "C 2p": {"electrons_per_atom": 1.9, "centre_eV": -2.61, "lower_mark_eV": -8.5, "upper_mark_eV": -0.1}, "N 2p": {"electrons_per_atom": 1.8, "centre_eV": -7.52, "lower_mark_eV": -8.7, "upper_mark_eV": -6.8}, "O 2p": {"electrons_per_atom": 4.4, "centre_eV": -3.19, "lower_mark_eV": -8.1, "upper_mark_eV": -0.8}}, "shares_within_0.3_eV_of_the_valence_band_top_percent": {"O 2p": 69, "C 2p": 27, "N 2p": 2, "the rest": 1}, "shares_within_0.3_eV_of_the_conduction_band_bottom_percent": {"O 2p": 58, "N 2p": 37, "the rest": 4}, "shares_of_the_highest_filled_state_percent": {"O 2p": 69, "C 2p": 26, "N 2p": 3, "the rest": 2}, "shares_of_the_lowest_empty_state_percent": {"O 2p": 58, "N 2p": 37, "C 2p": 1, "the rest": 5}}, "ground_state": {"method": "r²SCAN", "program": "our DFT code", "energy_above_hull_meV_per_atom": 472, "magnetic_order": "none"}, "notes_on_the_results": {"notes": ["The highest energy at which Rb 4p holds most of the states is −8.49 eV, with no empty range between that and the next filled states."]}, "run_times": {"this_property": ["Our DFT code, r²SCAN single point with density of states (44 atoms, 36 k-points, 336-point k-mesh for the density of states): 2.6 min on 16 vCPUs (Intel Xeon)."]}}